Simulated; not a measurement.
{"formula": "YGa", "space_group": "Cmcm", "property": "orbital make-up of the electronic states", "method": {"name": "r²SCAN, with Löwdin's projections of the states", "program": "our DFT code", "known_error": "In our tests on 61 crystals, our DFT code and VASP agreed within 0.05 eV on a centre and 1 point on a share nine times in ten, but another choice of orbitals often changes a share by 10 to 60% of itself, and typically moves a centre by 0.1 eV, or by 0.3 for an early metal's d and 0.7 for a metal's p."}, "notes": ["Our DFT code projects the states on free atoms' orbitals, made orthogonal by Löwdin's method, and our own script averages over energy, so counts and shares are approximate.", "A shell's centre is the mean energy of the middle 80% of its filled states, over all its element's atoms, and its marks are the means around their 10% and 90% points. Its count includes its share of the bonds, so a formally empty shell has one too.", "Energies are from the Fermi level, and states are counted down to −17 eV. A shell may have gaps between its marks, so its centre is a mean and needn't be a level. Weight in a distant band can pull a mark far out, and the centre too.", "Densities of states are of both spins, and are converged to about 5%, except beside narrow peaks and in dips. Those at the Fermi level are averaged over about 0.1 eV, so beside a steep edge they take in its tail.", "The rest of the states lies in shells that aren't named, such as most elements' outer s, or in no orbital, as between the atoms. Most metals' empty p shells aren't projected on, so their neighbours' counts and shares take in part of that weight.", "The d shell of Y is wide enough to take in part of the neighbours' states, so its weight in the filled states and at the Fermi level can be too high."], "caution": "The crystal's structure or ground state is in some doubt; see the notes after the results.", "values": {"filled_shells": {"Y 4d": {"electrons_per_atom": 1.9, "centre_eV": -1.55, "lower_mark_eV": -5.6, "upper_mark_eV": -0.2}, "Ga 4s": {"electrons_per_atom": 1.1, "centre_eV": -6.19, "lower_mark_eV": -8.2, "upper_mark_eV": -3.1}, "Ga 4p": {"electrons_per_atom": 2.5, "centre_eV": -1.8, "lower_mark_eV": -5.5, "upper_mark_eV": -0.5}}, "states_at_the_fermi_level_per_eV_per_atom": 0.53, "mean_states_per_eV_per_atom_in_ranges_from_the_fermi_level": {"−1.5 to 0 eV": 0.85, "−0.3 to 0 eV": 0.61, "0 to 0.3 eV": 0.51, "0 to 1.5 eV": 0.55}, "shares_at_the_fermi_level_percent": {"Y 4d": 72, "Ga 4p": 24, "Ga 4s": 1, "the rest": 4}, "states_at_the_fermi_level_per_eV_per_atom_of_its_element": {"Y 4d": 0.77, "Ga 4s": 0.006, "Ga 4p": 0.25}}, "structure": {"cell": {"a": 4.32, "b": 10.872, "c": 4.07}, "sites": [["Y", "4c", 0, 0.1394, 0.25], ["Ga", "4c", 0, 0.4261, 0.25]], "relaxed_in": "r²SCAN", "starting_structure": "a measured one from the Crystallography Open Database"}, "ground_state": {"method": "r²SCAN", "program": "our DFT code", "energy_above_hull_meV_per_atom": 0, "magnetic_order": "ferromagnetic"}, "notes_on_the_results": {"notes": ["Within 1.5 eV of the Fermi level the density of states, per eV and atom and averaged over about 0.1 eV, is highest (1.40) at −0.70 eV. It stays above half of that from −1.13 to −0.33 eV. Within 1.5 eV of the Fermi level it is lowest (0.43) at the upper end of that range.", "The remaining notes are on the crystal's structure and ground state.", "DFT often gives a metal weak moments that the real one lacks, so this one's may not be real."]}, "run_times": {"this_property": ["Our DFT code, r²SCAN single point with density of states (4 atoms, 9×9×9 k-mesh, 16×16×16 k-mesh for the density of states, spin-polarised): 14 s on 16 vCPUs (AMD EPYC)."]}}